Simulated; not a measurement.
{"formula": "Sc3ZrIn4", "space_group": "Pmma", "property": "magnetic ground state among collinear orders", "method": {"name": "r²SCAN", "program": "dft", "known_error": "On metals with no moment on V to Ni or in an f shell in our tests, it told rightly whether a magnet has a net moment or is an antiferromagnet in 4 of 7, gave moments to 7 of 18 that have no magnetic order, and made weak magnets' moments several times too large. Its competing phases and elements may have used any of our builds. Put on one zero, their energies agreed within 0.13 meV per atom in nine of ten, but about one magnetic run in fifty ended in another state."}, "notes": ["The moments are spins alone, and a site's is that within a sphere whose radius is about 0.4 of its atom's shortest bond.", "A label such as Sc1 counts that element's sites, in the structure's order.", "r²SCAN can give a metal moments that are too large, or that the real one lacks, and can choose the wrong order."], "caution": "Some of these results are doubtful; see the notes after them.", "values": {"magnetic_order": "antiferromagnetic", "kind_of_order_is_decided_in_this_method": false, "net_moment_μB_per_formula_unit": 0.0, "site_moments_μB": {"Sc1": [0.45, -0.45], "Sc2": [0.42, -0.42], "Sc3": [0.43, -0.43], "Zr": [0.64, -0.64]}, "list_of_orders": [{"order": "the ground state's order (spins opposed in none of the Sc1–Sc2 pairs at 3.19 Å, none of the Sc1–Zr pairs at 3.23 Å, all of the Sc3–Zr pairs at 4.29 Å, all of the Sc1–Sc2 pairs at 4.31 Å and none of the Sc2–Zr pairs at 4.54 Å)", "energy_meV_per_magnetic_atom": -7.3}, {"order": "parallel spins (0.2 to 0.7 μB on Zr)", "energy_meV_per_magnetic_atom": -5.9}, {"order": "spins opposed in none of the Sc1–Sc2 pairs at 3.19 Å, all of the Sc1–Zr pairs at 3.23 Å, all of the Sc1–Sc2 pairs at 4.31 Å and all of the Sc2–Zr pairs at 4.54 Å (0.3 μB on only 2/3 of the Sc and 0.5 μB on Zr)", "energy_meV_per_magnetic_atom": -1.6}, {"order": "parallel spins (0.3 μB on only 2/3 of the Sc)", "energy_meV_per_magnetic_atom": 0}]}, "structure": {"cell": {"a": 10.276, "b": 6.425, "c": 5.392}, "sites": [["Sc", "2a", 0, 0, 0], ["Sc", "2e", 0.25, 0, 0.3467], ["Sc", "2f", 0.25, 0.5, 0.3503], ["Zr", "2b", 0, 0.5, 0], ["In", "4h", 0, 0.2491, 0.5], ["In", "4k", 0.25, 0.2488, 0.8521]], "relaxed_in": "r²SCAN", "starting_structure": "a calculated one from the Alexandria database"}, "ground_state": {"method": "r²SCAN", "program": "dft", "energy_above_hull_meV_per_atom": 37}, "notes_on_the_results": {"notes": ["By their coarse meshes of k-points, the list's energies can be several meV off.", "The magnetic order is undecided, since the lowest states are too close to rank with confidence. One of them has a net moment of 1.6 μB per formula unit, and the values are for another. Spins are parallel out to 3.21 Å, and opposed in all of the Sc3–Zr pairs at 4.34 Å and in all of the Sc1–Sc2 pairs at 4.36 Å. The spins form (001) layers 1.6 to 1.9 Å apart, three up and three down.", "This is the lowest state found from 36 collinear starts. The list's distances and energies, per Sc or Zr atom, are from rougher runs with fewer k-points, on the structure relaxed from parallel spins. With the two compared states relaxed and with the full k-points, this state lies 1.6 meV per Sc or Zr atom below parallel spins. The list leaves out further states, from −0.5 up."]}}